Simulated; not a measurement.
{"formula": "VMn2As4", "space_group": "C2/m", "property": "plasma frequency and Fermi velocity", "method": {"name": "r²SCAN", "program": "The DFT code and BoltzTraP2 26.3.1", "known_error": "In our tests on 28 metals, its plasma frequencies missed the measured ones by 13% in the median and were mostly too high, most of all in the magnets Fe and FeSn, at 1.7 and 2.6 times the measured."}, "notes": ["BoltzTraP2 interpolated the bands from 241 irreducible k-points. The sums over the Fermi surface are at 300 K, without spin–orbit coupling. The plasma frequency is Drude's, unscreened. All electrons are taken to have one mean free path λ, which isn't calculated. Correlations that make electrons heavier are left out.", "These are the figures of the magnetic order that is given, and can change much with that order.", "The remaining notes are on the crystal's structure and ground state.", "r²SCAN can give a metal moments that are too large, or that the real one lacks, and can choose the wrong order."], "caution": "The crystal's structure or ground state is in some doubt; see the notes after the results.", "values": {"plasma_frequency_eV": 2.83, "rms_fermi_velocity_1e5_m_per_s": 4.42, "resistivity_times_mean_free_path_1e-16_ohm_m2": 28.2, "lowest_plasma_frequency_eV": 1.47, "highest_plasma_frequency_eV": 3.65, "resistivity_times_mean_free_path_along_best_axis_1e-16_ohm_m2": 16.6, "resistivity_times_mean_free_path_along_worst_axis_1e-16_ohm_m2": 97.5}, "structure": {"cell": {"a": 12.738, "b": 3.463, "c": 6.214, "beta": 114.47}, "sites": [["V", "2a", 0, 0, 0], ["Mn", "4i", 0.2495, 0, 0.2821], ["As", "4i", 0.148, 0, 0.8327], ["As", "4i", 0.3902, 0, 0.697]], "relaxed_in": "r²SCAN", "starting_structure": "a calculated one from the Alexandria database"}, "ground_state": {"method": "r²SCAN", "program": "dft", "energy_above_hull_meV_per_atom": 60, "magnetic_order": "antiferromagnetic", "kind_of_order_is_decided_in_this_method": false}, "notes_on_the_results": {"notes": ["The plasma frequency is 3.65 eV along b, 2.91 at 5° from a and 1.47 at 5° from the normal to the ab plane, with a root mean square of 2.83. On their own k-mesh, these sums have 0.28 states per eV and atom at the Fermi level.", "The resistivity times λ is 16.6 × 10⁻¹⁶ Ω m² along b, 27.9 at 7° from a and 97.5 at 7° from the normal to the ab plane, with a harmonic mean of 28.2.", "The remaining notes are on the crystal's structure and ground state.", "The magnetic order is undecided, since the lowest states are too close to rank with confidence."]}, "run_times": {"this_property": ["r²SCAN single point with band energies, 3 runs (14 atoms, 384 k-points, spin-polarised): from 33 s (bands at 111 k-points) to 78 s (bands at 320 k-points) on 16 vCPUs (AMD EPYC), summing to 2.6 min.", "BoltzTraP2, band interpolation and Boltzmann transport, 2 runs (14 atoms, 12 bands): 5 s (111 irreducible k-points) and 5 s (241 irreducible k-points) on 4 vCPUs (AMD EPYC).", "Together these used 42 vCPU-minutes."]}}